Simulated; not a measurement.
{"material": "amorphous Pr₂Zr₂O₇ on 4H-SiC", "family": "amorphous insulators on GaN and silicon carbide", "design": {"channel": "4H-SiC", "host": "Zr", "guest": "Pr", "share": 0.5, "nitrogen": 0}, "what": "one periodic stack of amorphous Pr₂Zr₂O₇ and 4H-SiC(0001), with two interfaces", "formula": "Pr16Zr16C120H24O68Si120", "method": "Quenched from the melt with the learned potential PET-MAD, and partly relaxed in r²SCAN (our DFT code) with the channel's inner planes held. The barriers use this stack's line-up, HSE06 edges for the channel, and dielectric-dependent PBE0 edges for the vibrating glass. The channel is two mirrored halves, whose backs are capped with hydrogen and face each other across a gap.", "check_against_measurements": {"summary": "Barriers for holes were compared with 18 photoemission values from three groups, mostly of simple oxides on GaN. A change of insulator within one group's values was 0.63 eV off, against 1.03 eV for predicting no change, but among the metal oxides alone it was hardly better than predicting no change. Barriers for electrons failed the same check (1.6 eV off, no better than no change), and oxynitrides, the interface's own dipole and the other properties are unchecked.", "properties": {"barrier for holes": {"bar": "missed, with an error in a change of 0.63 eV, where 0.5 was allowed and predicting no change gives 1.03", "least_change_taken_as_resolved": "0.65 eV"}}, "failed": {"barrier for electrons": "an error in a change of 1.63 eV, against a bar of 0.50 and 1.60 for predicting no change"}}, "known_limit": "Against 12 measured cases on GaN and SiC, ten of this method's conduction edges were within about 0.8 eV, as often high as low. MgO's was about 3 eV too low, and that of an oxide of Al and Ti 1.5 eV too high. So a change in the barrier for electrons between insulators was no better than predicting none. Where our DFT code holds a lanthanide's 4f shell in the core, it uses pslibrary's PAW files with an added f projector. That projector was set by agreement with VASP, so a repeat in VASP isn't wholly independent.", "caveats": ["The learned potential treated Pr as La. DFT has Pr with its 4f shell in the core, so the edges leave out any 4f levels.", "By our own rule, a cell is partly crystallised if its cations' strongest Bragg peak is over half a perfect crystal's. Glassy ones have 0.15 to 0.4 of it, and some lie between.", "The hybrid's gaps of these glasses can miss those of real films by about 2 eV either way. Silica's is 9.9 eV against a measured 8.9 (Afanas'ev and Stesmans, 2000), and MgO's barriers on GaN are 2.3 eV for holes and 0.1 for electrons, against a measured 1.2 and 2.8 (Supardan and colleagues, 2019)."], "quench_ps": 13.8, "partly_crystallised": false, "strongest_bragg_peak_of_the_cations": 0.423, "barriers_ev": {"electrons": -0.08, "holes": 2.496}, "r2scan_gap_at_one_k_point_ev": 2.358, "largest_force_left_ev_angstrom": 0.195, "structure_from_learned_potential": {"lattice_angstrom": [[9.228, 5.328, 0.0], [-9.228, 5.328, 0.0], [0.0, 0.0, 44.763]], "sites_fractional": [["Si", 0.003, 0.5016, 0.613], ["Si", 0.1623, 0.8325, 0.6111], ["Si", 0.9972, 0.0016, 0.6122], ["Si", 0.1652, 0.3365, 0.6112], ["Si", 0.3316, 0.6711, 0.6103], ["Si", 0.3266, 0.1649, 0.6136], ["Si", 0.4964, 0.5024, 0.6118], ["Si", 0.6599, 0.8339, 0.6122], ["Si", 0.4988, 0.0028, 0.6123], ["Si", 0.6647, 0.3351, 0.6138], ["Si", 0.8305, 0.6707, 0.6123], ["Si", 0.8303, 0.1683, 0.6132], ["C", 0.164, 0.6674, 0.5973], ["C", 0.3312, 0.0014, 0.5988], ["C", 0.1643, 0.1684, 0.5984], ["C", 0.3307, 0.5028, 0.5975], ["C", 0.4977, 0.837, 0.5974], ["C", 0.4966, 0.3325, 0.5995], ["C", 0.6637, 0.6688, 0.5981], ["C", 0.8297, 0.0007, 0.599], ["C", 0.6649, 0.1694, 0.5987], ["C", 0.8331, 0.5017, 0.5999], ["C", 0.9974, 0.8358, 0.5979], ["C", 0.9974, 0.3335, 0.5984], ["Si", 0.1659, 0.6665, 0.5555], ["Si", 0.3333, 0.0006, 0.5562], ["Si", 0.1665, 0.1669, 0.5561], ["Si", 0.3329, 0.5004, 0.5556], ["Si", 0.4998, 0.8342, 0.5556], ["Si", 0.4994, 0.3327, 0.5566], ["Si", 0.6663, 0.6672, 0.556], ["Si", 0.8327, 0.0001, 0.5563], ["Si", 0.6664, 0.1673, 0.5563], ["Si", 0.8332, 0.5, 0.5567], ["Si", 0.9993, 0.8338, 0.5559], ["Si", 0.9992, 0.3332, 0.5561], ["C", 0.1667, 0.5, 0.542], ["C", 0.3333, 0.8333, 0.542], ["C", 0.1667, 1.0, 0.542], ["C", 0.3333, 0.3333, 0.542], ["C", 0.5, 0.6667, 0.542], ["C", 0.5, 0.1667, 0.542], ["C", 0.6667, 0.5, 0.542], ["C", 0.8333, 0.8333, 0.542], ["C", 0.6667, 1.0, 0.542], ["C", 0.8333, 0.3333, 0.542], ["C", 0.0, 0.6667, 0.542], ["C", 0.0, 0.1667, 0.542], ["Si", 0.1667, 0.5, 0.4997], ["Si", 0.3333, 0.8333, 0.4997], ["Si", 0.1667, 1.0, 0.4997], ["Si", 0.3333, 0.3333, 0.4997], ["Si", 0.5, 0.6667, 0.4997], ["Si", 0.5, 0.1667, 0.4997], ["Si", 0.6667, 0.5, 0.4997], ["Si", 0.8333, 0.8333, 0.4997], ["Si", 0.6667, 1.0, 0.4997], ["Si", 0.8333, 0.3333, 0.4997], ["Si", 0.0, 0.6667, 0.4997], ["Si", 0.0, 0.1667, 0.4997], ["C", 0.1667, 0.6667, 0.4856], ["C", 0.3333, 0.0, 0.4856], ["C", 0.1667, 0.1667, 0.4856], ["C", 0.3333, 0.5, 0.4856], ["C", 0.5, 0.8333, 0.4856], ["C", 0.5, 0.3333, 0.4856], ["C", 0.6667, 0.6667, 0.4856], ["C", 0.8333, 0.0, 0.4856], ["C", 0.6667, 0.1667, 0.4856], ["C", 0.8333, 0.5, 0.4856], ["C", 0.0, 0.8333, 0.4856], ["C", 0.0, 0.3333, 0.4856], ["Si", 0.1667, 0.6667, 0.4435], ["Si", 0.3333, 0.0, 0.4435], ["Si", 0.1667, 0.1667, 0.4435], ["Si", 0.3333, 0.5, 0.4435], ["Si", 0.5, 0.8333, 0.4435], ["Si", 0.5, 0.3333, 0.4435], ["Si", 0.6667, 0.6667, 0.4435], ["Si", 0.8333, 0.0, 0.4435], ["Si", 0.6667, 0.1667, 0.4435], ["Si", 0.8333, 0.5, 0.4435], ["Si", 0.0, 0.8333, 0.4435], ["Si", 0.0, 0.3333, 0.4435], ["C", 1.0, 0.5, 0.4295], ["C", 0.1667, 0.8333, 0.4295], ["C", 0.0, 0.0, 0.4295], ["C", 0.1667, 0.3333, 0.4295], ["C", 0.3333, 0.6667, 0.4295], ["C", 0.3333, 0.1667, 0.4295], ["C", 0.5, 0.5, 0.4295], ["C", 0.6667, 0.8333, 0.4295], ["C", 0.5, 1.0, 0.4295], ["C", 0.6667, 0.3333, 0.4295], ["C", 0.8333, 0.6667, 0.4295], ["C", 0.8333, 0.1667, 0.4295], ["Si", 1.0, 0.5, 0.3872], ["Si", 0.1667, 0.8333, 0.3872], ["Si", 0.0, 0.0, 0.3872], ["Si", 0.1667, 0.3333, 0.3872], ["Si", 0.3333, 0.6667, 0.3872], ["Si", 0.3333, 0.1667, 0.3872], ["Si", 0.5, 0.5, 0.3872], ["Si", 0.6667, 0.8333, 0.3872], ["Si", 0.5, 1.0, 0.3872], ["Si", 0.6667, 0.3333, 0.3872], ["Si", 0.8333, 0.6667, 0.3872], ["Si", 0.8333, 0.1667, 0.3872], ["C", 0.1667, 0.6667, 0.3731], ["C", 0.3333, 0.0, 0.3731], ["C", 0.1667, 0.1667, 0.3731], ["C", 0.3333, 0.5, 0.3731], ["C", 0.5, 0.8333, 0.3731], ["C", 0.5, 0.3333, 0.3731], ["C", 0.6667, 0.6667, 0.3731], ["C", 0.8333, 0.0, 0.3731], ["C", 0.6667, 0.1667, 0.3731], ["C", 0.8333, 0.5, 0.3731], ["C", 0.0, 0.8333, 0.3731], ["C", 0.0, 0.3333, 0.3731], ["H", 0.1667, 0.6667, 0.3492], ["H", 0.3333, 0.0, 0.3492], ["H", 0.1667, 0.1667, 0.3492], ["H", 0.3333, 0.5, 0.3492], ["H", 0.5, 0.8333, 0.3492], ["H", 0.5, 0.3333, 0.3492], ["H", 0.6667, 0.6667, 0.3492], ["H", 0.8333, 0.0, 0.3492], ["H", 0.6667, 0.1667, 0.3492], ["H", 0.8333, 0.5, 0.3492], ["H", 0.0, 0.8333, 0.3492], ["H", 0.0, 0.3333, 0.3492], ["Si", 0.0045, 0.4998, 0.0], ["Si", 0.1767, 0.8318, 0.0016], ["Si", 0.0052, 0.0013, 0.9994], ["Si", 0.1693, 0.3321, 0.9993], ["Si", 0.3341, 0.662, 0.0011], ["Si", 0.3395, 0.1665, 0.9992], ["Si", 0.5042, 0.4979, 0.999], ["Si", 0.6715, 0.8323, 0.9974], ["Si", 0.5062, 0.0051, 0.0001], ["Si", 0.6724, 0.3364, 1.0], ["Si", 0.8455, 0.6716, 0.9996], ["Si", 0.8361, 0.1659, 0.9993], ["C", 0.1698, 0.6633, 0.0153], ["C", 0.3399, 0.0029, 0.0144], ["C", 0.1722, 0.1678, 0.013], ["C", 0.3369, 0.4969, 0.0138], ["C", 0.5036, 0.8338, 0.0122], ["C", 0.5037, 0.333, 0.0137], ["C", 0.6717, 0.6665, 0.0123], ["C", 0.8359, 0.9983, 0.013], ["C", 0.6718, 0.1692, 0.014], ["C", 0.8386, 0.5018, 0.0135], ["C", 0.0089, 0.837, 0.0141], ["C", 0.0035, 0.332, 0.0135], ["Si", 0.1669, 0.6658, 0.0568], ["Si", 0.3346, 0.001, 0.0565], ["Si", 0.1676, 0.167, 0.0559], ["Si", 0.3337, 0.499, 0.0562], ["Si", 0.501, 0.8337, 0.0556], ["Si", 0.5004, 0.3333, 0.0561], ["Si", 0.6675, 0.6668, 0.0555], ["Si", 0.8334, 0.9992, 0.0557], ["Si", 0.6675, 0.1672, 0.0562], ["Si", 0.8341, 0.5004, 0.056], ["Si", 0.0012, 0.8341, 0.0562], ["Si", 0.0007, 0.333, 0.056], ["C", 0.1667, 0.5, 0.0702], ["C", 0.3333, 0.8333, 0.0702], ["C", 0.1667, 1.0, 0.0702], ["C", 0.3333, 0.3333, 0.0702], ["C", 0.5, 0.6667, 0.0702], ["C", 0.5, 0.1667, 0.0702], ["C", 0.6667, 0.5, 0.0702], ["C", 0.8333, 0.8333, 0.0702], ["C", 0.6667, 1.0, 0.0702], ["C", 0.8333, 0.3333, 0.0702], ["C", 0.0, 0.6667, 0.0702], ["C", 0.0, 0.1667, 0.0702], ["Si", 0.1667, 0.5, 0.1125], ["Si", 0.3333, 0.8333, 0.1125], ["Si", 0.1667, 1.0, 0.1125], ["Si", 0.3333, 0.3333, 0.1125], ["Si", 0.5, 0.6667, 0.1125], ["Si", 0.5, 0.1667, 0.1125], ["Si", 0.6667, 0.5, 0.1125], ["Si", 0.8333, 0.8333, 0.1125], ["Si", 0.6667, 1.0, 0.1125], ["Si", 0.8333, 0.3333, 0.1125], ["Si", 0.0, 0.6667, 0.1125], ["Si", 0.0, 0.1667, 0.1125], ["C", 0.1667, 0.6667, 0.1266], ["C", 0.3333, 0.0, 0.1266], ["C", 0.1667, 0.1667, 0.1266], ["C", 0.3333, 0.5, 0.1266], ["C", 0.5, 0.8333, 0.1266], ["C", 0.5, 0.3333, 0.1266], ["C", 0.6667, 0.6667, 0.1266], ["C", 0.8333, 0.0, 0.1266], ["C", 0.6667, 0.1667, 0.1266], ["C", 0.8333, 0.5, 0.1266], ["C", 0.0, 0.8333, 0.1266], ["C", 0.0, 0.3333, 0.1266], ["Si", 0.1667, 0.6667, 0.1688], ["Si", 0.3333, 0.0, 0.1688], ["Si", 0.1667, 0.1667, 0.1688], ["Si", 0.3333, 0.5, 0.1688], ["Si", 0.5, 0.8333, 0.1688], ["Si", 0.5, 0.3333, 0.1688], ["Si", 0.6667, 0.6667, 0.1688], ["Si", 0.8333, 0.0, 0.1688], ["Si", 0.6667, 0.1667, 0.1688], ["Si", 0.8333, 0.5, 0.1688], ["Si", 0.0, 0.8333, 0.1688], ["Si", 0.0, 0.3333, 0.1688], ["C", 1.0, 0.5, 0.1827], ["C", 0.1667, 0.8333, 0.1827], ["C", 0.0, 0.0, 0.1827], ["C", 0.1667, 0.3333, 0.1827], ["C", 0.3333, 0.6667, 0.1827], ["C", 0.3333, 0.1667, 0.1827], ["C", 0.5, 0.5, 0.1827], ["C", 0.6667, 0.8333, 0.1827], ["C", 0.5, 1.0, 0.1827], ["C", 0.6667, 0.3333, 0.1827], ["C", 0.8333, 0.6667, 0.1827], ["C", 0.8333, 0.1667, 0.1827], ["Si", 1.0, 0.5, 0.225], ["Si", 0.1667, 0.8333, 0.225], ["Si", 0.0, 0.0, 0.225], ["Si", 0.1667, 0.3333, 0.225], ["Si", 0.3333, 0.6667, 0.225], ["Si", 0.3333, 0.1667, 0.225], ["Si", 0.5, 0.5, 0.225], ["Si", 0.6667, 0.8333, 0.225], ["Si", 0.5, 1.0, 0.225], ["Si", 0.6667, 0.3333, 0.225], ["Si", 0.8333, 0.6667, 0.225], ["Si", 0.8333, 0.1667, 0.225], ["C", 0.1667, 0.6667, 0.2391], ["C", 0.3333, 0.0, 0.2391], ["C", 0.1667, 0.1667, 0.2391], ["C", 0.3333, 0.5, 0.2391], ["C", 0.5, 0.8333, 0.2391], ["C", 0.5, 0.3333, 0.2391], ["C", 0.6667, 0.6667, 0.2391], ["C", 0.8333, 0.0, 0.2391], ["C", 0.6667, 0.1667, 0.2391], ["C", 0.8333, 0.5, 0.2391], ["C", 0.0, 0.8333, 0.2391], ["C", 0.0, 0.3333, 0.2391], ["H", 0.1667, 0.6667, 0.263], ["H", 0.3333, 0.0, 0.263], ["H", 0.1667, 0.1667, 0.263], ["H", 0.3333, 0.5, 0.263], ["H", 0.5, 0.8333, 0.263], ["H", 0.5, 0.3333, 0.263], ["H", 0.6667, 0.6667, 0.263], ["H", 0.8333, 0.0, 0.263], ["H", 0.6667, 0.1667, 0.263], ["H", 0.8333, 0.5, 0.263], ["H", 0.0, 0.8333, 0.263], ["H", 0.0, 0.3333, 0.263], ["Pr", 0.8534, 0.5734, 0.8143], ["O", 0.8299, 0.6815, 0.6484], ["O", 0.0004, 0.5586, 0.8526], ["Zr", 0.3565, 0.1528, 0.8725], ["O", 0.344, 0.497, 0.9102], ["O", 0.013, 0.3587, 0.9046], ["Zr", 0.6257, 0.2157, 0.804], ["Zr", 0.2036, 0.5218, 0.6792], ["O", 0.198, 0.1565, 0.9052], ["Pr", 0.8009, 0.837, 0.6852], ["O", 0.6672, 0.3354, 0.9632], ["O", 0.8372, 0.3579, 0.7874], ["O", 0.4984, 0.4852, 0.9619], ["O", 0.9816, 0.8415, 0.8005], ["O", 0.891, 0.1277, 0.7663], ["O", 0.4078, 0.1412, 0.7921], ["O", 0.5898, 0.1263, 0.7578], ["O", 0.9096, 0.864, 0.9056], ["O", 0.4942, 0.1601, 0.7008], ["O", 0.3848, 0.012, 0.9035], ["Zr", 0.5575, 0.1871, 0.9327], ["O", 0.0265, 0.8447, 0.7011], ["O", 0.664, 0.3323, 0.6513], ["O", 0.3263, 0.643, 0.9644], ["O", 0.371, 0.3184, 0.8457], ["Pr", 0.9887, 0.363, 0.7415], ["Zr", 0.2302, 0.9558, 0.6829], ["Zr", 0.3837, 0.3259, 0.7992], ["O", 0.2234, 0.7843, 0.808], ["Pr", 0.1277, 0.9177, 0.9315], ["O", 0.8779, 0.0851, 0.856], ["Zr", 0.3357, 0.3301, 0.9326], ["O", 0.514, 0.0214, 0.9628], ["O", 0.9982, 0.0093, 0.6491], ["Pr", 0.0054, 0.9891, 0.7498], ["O", 0.1792, 0.9679, 0.8515], ["Pr", 0.9163, 0.8939, 0.8553], ["O", 0.2158, 0.9638, 0.7563], ["Pr", 0.472, 0.8214, 0.9317], ["O", 0.4298, 0.5366, 0.7974], ["O", 0.9458, 0.0747, 0.7061], ["Pr", 0.9563, 0.2477, 0.8144], ["O", 0.3326, 0.6806, 0.6471], ["Pr", 0.6318, 0.0154, 0.8611], ["O", 0.5036, 0.0034, 0.6495], ["Pr", 0.924, 0.106, 0.9253], ["Zr", 0.4079, 0.1351, 0.7434], ["O", 0.7995, 0.5107, 0.901], ["O", 0.8347, 0.1632, 0.9631], ["O", 0.7408, 0.8433, 0.7452], ["O", 0.3051, 0.1523, 0.6508], ["Pr", 0.4945, 0.375, 0.6851], ["Zr", 0.1565, 0.5073, 0.934], ["O", 0.4727, 0.7859, 0.7664], ["Zr", 0.8617, 0.3905, 0.8831], ["O", 0.7736, 0.2832, 0.8433], ["O", 0.2007, 0.8285, 0.9661], ["Pr", 0.5369, 0.6113, 0.7443], ["Zr", 0.1993, 0.9599, 0.8026], ["O", 0.8697, 0.6878, 0.9634], ["O", 0.6112, 0.4017, 0.8052], ["O", 0.489, 0.308, 0.9067], ["O", 0.6737, 0.04, 0.8061], ["O", 0.8117, 0.3377, 0.7068], ["O", 0.1449, 0.4773, 0.7849], ["Zr", 0.1122, 0.1772, 0.6805], ["O", 0.0968, 0.5642, 0.7092], ["O", 0.8226, 0.1726, 0.6497], ["O", 0.0272, 0.5073, 0.6495], ["O", 0.1723, 0.3332, 0.9609], ["O", 0.1709, 0.3578, 0.7064], ["O", 0.3469, 0.168, 0.9615], ["O", 0.3269, 0.86, 0.7002], ["O", 0.643, 0.9876, 0.705], ["Zr", 0.3201, 0.6607, 0.7966], ["O", 0.485, 0.1121, 0.845], ["Pr", 0.2193, 0.7606, 0.8631], ["O", 0.1692, 0.1587, 0.7956], ["Zr", 0.4772, 0.8334, 0.68], ["O", 0.6415, 0.8338, 0.6488], ["O", 0.4878, 0.5015, 0.6476], ["O", 0.1564, 0.8274, 0.6474], ["Pr", 0.9102, 0.5839, 0.686], ["Zr", 0.6675, 0.9837, 0.7606], ["O", 0.7024, 0.1813, 0.9039], ["O", 0.4349, 0.336, 0.7503], ["O", 0.7318, 0.6646, 0.8449], ["Pr", 0.4955, 0.5806, 0.8602], ["O", 0.6671, 0.8258, 0.9603], ["O", 0.0171, 0.5007, 0.9636], ["O", 0.3822, 0.7021, 0.8403], ["O", 0.6847, 0.586, 0.7075], ["O", 0.1664, 0.3437, 0.6483], ["Pr", 0.7163, 0.6422, 0.9277], ["O", 0.4179, 0.6401, 0.7004], ["Zr", 0.6839, 0.177, 0.681], ["O", 0.2371, 0.1318, 0.708], ["O", 0.5971, 0.8075, 0.8891], ["O", 0.014, 0.0113, 0.9627], ["O", 0.2219, 0.6886, 0.9105]]}, "structure_after_r2scan": {"lattice_angstrom": [[9.228, 5.328, 0.0], [-9.228, 5.328, 0.0], [0.0, 0.0, 44.763]], "sites_fractional": [["Si", 0.0001, 0.4997, 0.6133], ["Si", 0.1604, 0.8306, 0.6111], ["Si", 0.9942, 0.9983, 0.6122], ["Si", 0.1634, 0.3347, 0.6117], ["Si", 0.3286, 0.6669, 0.6107], ["Si", 0.324, 0.1624, 0.6139], ["Si", 0.495, 0.5003, 0.6123], ["Si", 0.6577, 0.8311, 0.6125], ["Si", 0.4961, 0.9993, 0.6126], ["Si", 0.6618, 0.3325, 0.6141], ["Si", 0.8286, 0.6684, 0.6124], ["Si", 0.8282, 0.166, 0.6136], ["C", 0.1621, 0.6653, 0.5976], ["C", 0.3296, 0.9995, 0.599], ["C", 0.1619, 0.1664, 0.5987], ["C", 0.3291, 0.5001, 0.5978], ["C", 0.495, 0.8336, 0.5978], ["C", 0.4946, 0.3304, 0.5997], ["C", 0.6622, 0.6668, 0.5982], ["C", 0.8275, 0.9988, 0.5992], ["C", 0.6627, 0.1671, 0.5992], ["C", 0.8306, 0.4993, 0.6002], ["C", 0.9957, 0.8335, 0.5978], ["C", 0.9955, 0.3318, 0.5988], ["Si", 0.1656, 0.666, 0.5557], ["Si", 0.3331, 0.0003, 0.5563], ["Si", 0.166, 0.1666, 0.5562], ["Si", 0.3326, 0.4999, 0.5558], ["Si", 0.4992, 0.8335, 0.5558], ["Si", 0.499, 0.3322, 0.5567], ["Si", 0.666, 0.6669, 0.5562], ["Si", 0.8322, 0.9997, 0.5565], ["Si", 0.666, 0.1669, 0.5565], ["Si", 0.8328, 0.4995, 0.5568], ["Si", 0.999, 0.8334, 0.5559], ["Si", 0.9989, 0.3329, 0.5563], ["C", 0.1667, 0.5, 0.542], ["C", 0.3333, 0.8333, 0.542], ["C", 0.1667, 1.0, 0.542], ["C", 0.3333, 0.3333, 0.542], ["C", 0.5, 0.6667, 0.542], ["C", 0.5, 0.1667, 0.542], ["C", 0.6667, 0.5, 0.542], ["C", 0.8333, 0.8333, 0.542], ["C", 0.6667, 1.0, 0.542], ["C", 0.8333, 0.3333, 0.542], ["C", 0.0, 0.6667, 0.542], ["C", 0.0, 0.1667, 0.542], ["Si", 0.1667, 0.5, 0.4997], ["Si", 0.3333, 0.8333, 0.4997], ["Si", 0.1667, 1.0, 0.4997], ["Si", 0.3333, 0.3333, 0.4997], ["Si", 0.5, 0.6667, 0.4997], ["Si", 0.5, 0.1667, 0.4997], ["Si", 0.6667, 0.5, 0.4997], ["Si", 0.8333, 0.8333, 0.4997], ["Si", 0.6667, 1.0, 0.4997], ["Si", 0.8333, 0.3333, 0.4997], ["Si", 0.0, 0.6667, 0.4997], ["Si", 0.0, 0.1667, 0.4997], ["C", 0.1667, 0.6667, 0.4856], ["C", 0.3333, 0.0, 0.4856], ["C", 0.1667, 0.1667, 0.4856], ["C", 0.3333, 0.5, 0.4856], ["C", 0.5, 0.8333, 0.4856], ["C", 0.5, 0.3333, 0.4856], ["C", 0.6667, 0.6667, 0.4856], ["C", 0.8333, 0.0, 0.4856], ["C", 0.6667, 0.1667, 0.4856], ["C", 0.8333, 0.5, 0.4856], ["C", 0.0, 0.8333, 0.4856], ["C", 0.0, 0.3333, 0.4856], ["Si", 0.1667, 0.6667, 0.4435], ["Si", 0.3333, 0.0, 0.4435], ["Si", 0.1667, 0.1667, 0.4435], ["Si", 0.3333, 0.5, 0.4435], ["Si", 0.5, 0.8333, 0.4435], ["Si", 0.5, 0.3333, 0.4435], ["Si", 0.6667, 0.6667, 0.4435], ["Si", 0.8333, 0.0, 0.4435], ["Si", 0.6667, 0.1667, 0.4435], ["Si", 0.8333, 0.5, 0.4435], ["Si", 0.0, 0.8333, 0.4435], ["Si", 0.0, 0.3333, 0.4435], ["C", 1.0, 0.5, 0.4295], ["C", 0.1667, 0.8333, 0.4295], ["C", 0.0, 0.0, 0.4295], ["C", 0.1667, 0.3333, 0.4295], ["C", 0.3333, 0.6667, 0.4295], ["C", 0.3333, 0.1667, 0.4295], ["C", 0.5, 0.5, 0.4295], ["C", 0.6667, 0.8333, 0.4295], ["C", 0.5, 1.0, 0.4295], ["C", 0.6667, 0.3333, 0.4295], ["C", 0.8333, 0.6667, 0.4295], ["C", 0.8333, 0.1667, 0.4295], ["Si", 1.0, 0.5, 0.3872], ["Si", 0.1667, 0.8333, 0.3872], ["Si", 0.0, 0.0, 0.3872], ["Si", 0.1667, 0.3333, 0.3872], ["Si", 0.3333, 0.6667, 0.3872], ["Si", 0.3333, 0.1667, 0.3872], ["Si", 0.5, 0.5, 0.3872], ["Si", 0.6667, 0.8333, 0.3872], ["Si", 0.5, 1.0, 0.3872], ["Si", 0.6667, 0.3333, 0.3872], ["Si", 0.8333, 0.6667, 0.3872], ["Si", 0.8333, 0.1667, 0.3872], ["C", 0.1667, 0.6667, 0.3731], ["C", 0.3333, 0.0, 0.3731], ["C", 0.1667, 0.1667, 0.3731], ["C", 0.3333, 0.5, 0.3731], ["C", 0.5, 0.8333, 0.3731], ["C", 0.5, 0.3333, 0.3731], ["C", 0.6667, 0.6667, 0.3731], ["C", 0.8333, 0.0, 0.3731], ["C", 0.6667, 0.1667, 0.3731], ["C", 0.8333, 0.5, 0.3731], ["C", 0.0, 0.8333, 0.3731], ["C", 0.0, 0.3333, 0.3731], ["H", 0.1667, 0.6667, 0.3492], ["H", 0.3333, 0.0, 0.3492], ["H", 0.1667, 0.1667, 0.3492], ["H", 0.3333, 0.5, 0.3492], ["H", 0.5, 0.8333, 0.3492], ["H", 0.5, 0.3333, 0.3492], ["H", 0.6667, 0.6667, 0.3492], ["H", 0.8333, 0.0, 0.3492], ["H", 0.6667, 0.1667, 0.3492], ["H", 0.8333, 0.5, 0.3492], ["H", 0.0, 0.8333, 0.3492], ["H", 0.0, 0.3333, 0.3492], ["Si", 0.0038, 0.4993, 0.0002], ["Si", 0.1769, 0.8315, 0.0012], ["Si", 0.0035, 0.0008, 0.9994], ["Si", 0.1685, 0.3319, 0.9998], ["Si", 0.3337, 0.6621, 0.0006], ["Si", 0.3373, 0.1655, 0.9997], ["Si", 0.5033, 0.4968, 0.9988], ["Si", 0.6696, 0.8319, 0.9965], ["Si", 0.5063, 0.0081, 0.9993], ["Si", 0.671, 0.3351, 0.0013], ["Si", 0.8438, 0.6703, 0.9996], ["Si", 0.8361, 0.1661, 0.9991], ["C", 0.1695, 0.6632, 0.0152], ["C", 0.3393, 0.0026, 0.0144], ["C", 0.1703, 0.167, 0.0133], ["C", 0.3369, 0.4974, 0.0137], ["C", 0.5028, 0.8349, 0.0115], ["C", 0.5023, 0.3325, 0.0141], ["C", 0.6705, 0.6663, 0.012], ["C", 0.8344, 0.9975, 0.0128], ["C", 0.6719, 0.1688, 0.0143], ["C", 0.8383, 0.5016, 0.0139], ["C", 0.0081, 0.8363, 0.0138], ["C", 0.0029, 0.332, 0.0137], ["Si", 0.1668, 0.6656, 0.0566], ["Si", 0.3346, 0.0009, 0.0563], ["Si", 0.1673, 0.1667, 0.0559], ["Si", 0.3337, 0.4991, 0.056], ["Si", 0.5007, 0.834, 0.0553], ["Si", 0.4999, 0.333, 0.0562], ["Si", 0.6672, 0.6667, 0.0552], ["Si", 0.833, 0.9989, 0.0554], ["Si", 0.6674, 0.1667, 0.0562], ["Si", 0.8343, 0.5004, 0.0561], ["Si", 0.0013, 0.834, 0.056], ["Si", 0.0005, 0.3329, 0.056], ["C", 0.1667, 0.5, 0.0702], ["C", 0.3333, 0.8333, 0.0702], ["C", 0.1667, 1.0, 0.0702], ["C", 0.3333, 0.3333, 0.0702], ["C", 0.5, 0.6667, 0.0702], ["C", 0.5, 0.1667, 0.0702], ["C", 0.6667, 0.5, 0.0702], ["C", 0.8333, 0.8333, 0.0702], ["C", 0.6667, 1.0, 0.0702], ["C", 0.8333, 0.3333, 0.0702], ["C", 0.0, 0.6667, 0.0702], ["C", 0.0, 0.1667, 0.0702], ["Si", 0.1667, 0.5, 0.1125], ["Si", 0.3333, 0.8333, 0.1125], ["Si", 0.1667, 1.0, 0.1125], ["Si", 0.3333, 0.3333, 0.1125], ["Si", 0.5, 0.6667, 0.1125], ["Si", 0.5, 0.1667, 0.1125], ["Si", 0.6667, 0.5, 0.1125], ["Si", 0.8333, 0.8333, 0.1125], ["Si", 0.6667, 1.0, 0.1125], ["Si", 0.8333, 0.3333, 0.1125], ["Si", 0.0, 0.6667, 0.1125], ["Si", 0.0, 0.1667, 0.1125], ["C", 0.1667, 0.6667, 0.1266], ["C", 0.3333, 0.0, 0.1266], ["C", 0.1667, 0.1667, 0.1266], ["C", 0.3333, 0.5, 0.1266], ["C", 0.5, 0.8333, 0.1266], ["C", 0.5, 0.3333, 0.1266], ["C", 0.6667, 0.6667, 0.1266], ["C", 0.8333, 0.0, 0.1266], ["C", 0.6667, 0.1667, 0.1266], ["C", 0.8333, 0.5, 0.1266], ["C", 0.0, 0.8333, 0.1266], ["C", 0.0, 0.3333, 0.1266], ["Si", 0.1667, 0.6667, 0.1688], ["Si", 0.3333, 0.0, 0.1688], ["Si", 0.1667, 0.1667, 0.1688], ["Si", 0.3333, 0.5, 0.1688], ["Si", 0.5, 0.8333, 0.1688], ["Si", 0.5, 0.3333, 0.1688], ["Si", 0.6667, 0.6667, 0.1688], ["Si", 0.8333, 0.0, 0.1688], ["Si", 0.6667, 0.1667, 0.1688], ["Si", 0.8333, 0.5, 0.1688], ["Si", 0.0, 0.8333, 0.1688], ["Si", 0.0, 0.3333, 0.1688], ["C", 1.0, 0.5, 0.1827], ["C", 0.1667, 0.8333, 0.1827], ["C", 0.0, 0.0, 0.1827], ["C", 0.1667, 0.3333, 0.1827], ["C", 0.3333, 0.6667, 0.1827], ["C", 0.3333, 0.1667, 0.1827], ["C", 0.5, 0.5, 0.1827], ["C", 0.6667, 0.8333, 0.1827], ["C", 0.5, 1.0, 0.1827], ["C", 0.6667, 0.3333, 0.1827], ["C", 0.8333, 0.6667, 0.1827], ["C", 0.8333, 0.1667, 0.1827], ["Si", 1.0, 0.5, 0.225], ["Si", 0.1667, 0.8333, 0.225], ["Si", 0.0, 0.0, 0.225], ["Si", 0.1667, 0.3333, 0.225], ["Si", 0.3333, 0.6667, 0.225], ["Si", 0.3333, 0.1667, 0.225], ["Si", 0.5, 0.5, 0.225], ["Si", 0.6667, 0.8333, 0.225], ["Si", 0.5, 1.0, 0.225], ["Si", 0.6667, 0.3333, 0.225], ["Si", 0.8333, 0.6667, 0.225], ["Si", 0.8333, 0.1667, 0.225], ["C", 0.1667, 0.6667, 0.2391], ["C", 0.3333, 0.0, 0.2391], ["C", 0.1667, 0.1667, 0.2391], ["C", 0.3333, 0.5, 0.2391], ["C", 0.5, 0.8333, 0.2391], ["C", 0.5, 0.3333, 0.2391], ["C", 0.6667, 0.6667, 0.2391], ["C", 0.8333, 0.0, 0.2391], ["C", 0.6667, 0.1667, 0.2391], ["C", 0.8333, 0.5, 0.2391], ["C", 0.0, 0.8333, 0.2391], ["C", 0.0, 0.3333, 0.2391], ["H", 0.1667, 0.6667, 0.263], ["H", 0.3333, 0.0, 0.263], ["H", 0.1667, 0.1667, 0.263], ["H", 0.3333, 0.5, 0.263], ["H", 0.5, 0.8333, 0.263], ["H", 0.5, 0.3333, 0.263], ["H", 0.6667, 0.6667, 0.263], ["H", 0.8333, 0.0, 0.263], ["H", 0.6667, 0.1667, 0.263], ["H", 0.8333, 0.5, 0.263], ["H", 0.0, 0.8333, 0.263], ["H", 0.0, 0.3333, 0.263], ["Pr", 0.8354, 0.5556, 0.8168], ["O", 0.8271, 0.6764, 0.6486], ["O", 0.9764, 0.5693, 0.8593], ["Zr", 0.3481, 0.1403, 0.8724], ["O", 0.3419, 0.486, 0.9096], ["O", 0.01, 0.3467, 0.9052], ["Zr", 0.6132, 0.2022, 0.8037], ["Zr", 0.189, 0.5153, 0.6804], ["O", 0.1845, 0.1449, 0.9059], ["Pr", 0.7912, 0.8217, 0.6848], ["O", 0.6672, 0.3357, 0.9648], ["O", 0.8237, 0.3489, 0.7873], ["O", 0.4982, 0.4821, 0.9616], ["O", 0.9621, 0.817, 0.8023], ["O", 0.8799, 0.119, 0.7637], ["O", 0.391, 0.1266, 0.7927], ["O", 0.574, 0.1122, 0.7583], ["O", 0.9013, 0.8464, 0.9062], ["O", 0.4785, 0.1428, 0.701], ["O", 0.3711, 0.9966, 0.9021], ["Zr", 0.5827, 0.2093, 0.9309], ["O", 0.0145, 0.8304, 0.7016], ["O", 0.6582, 0.3275, 0.652], ["O", 0.3252, 0.6417, 0.964], ["O", 0.3565, 0.3062, 0.8457], ["Pr", 0.972, 0.3612, 0.7427], ["Zr", 0.2192, 0.9455, 0.6832], ["Zr", 0.3679, 0.3118, 0.7998], ["O", 0.213, 0.7725, 0.8077], ["Pr", 0.1247, 0.9188, 0.9321], ["O", 0.871, 0.066, 0.8553], ["Zr", 0.3253, 0.317, 0.9331], ["O", 0.5182, 0.0326, 0.962], ["O", 0.9924, 0.0011, 0.6492], ["Pr", 0.9955, 0.983, 0.7482], ["O", 0.1696, 0.956, 0.8511], ["Pr", 0.9075, 0.8745, 0.8558], ["O", 0.2023, 0.9523, 0.7559], ["Pr", 0.4612, 0.8305, 0.932], ["O", 0.4169, 0.5223, 0.7962], ["O", 0.93, 0.0574, 0.7049], ["Pr", 0.9399, 0.2205, 0.8121], ["O", 0.3254, 0.6705, 0.6477], ["Pr", 0.6275, 0.0025, 0.8598], ["O", 0.5002, 0.997, 0.6499], ["Pr", 0.9103, 0.0918, 0.9247], ["Zr", 0.3958, 0.1258, 0.7435], ["O", 0.749, 0.4282, 0.9092], ["O", 0.8351, 0.1653, 0.9631], ["O", 0.7338, 0.8298, 0.7448], ["O", 0.3021, 0.1496, 0.6511], ["Pr", 0.4848, 0.361, 0.6844], ["Zr", 0.1555, 0.5028, 0.9346], ["O", 0.4656, 0.7742, 0.7667], ["Zr", 0.859, 0.3745, 0.8836], ["O", 0.776, 0.2755, 0.8435], ["O", 0.2042, 0.8282, 0.9659], ["Pr", 0.528, 0.5986, 0.7446], ["Zr", 0.181, 0.9411, 0.8016], ["O", 0.8653, 0.6829, 0.9633], ["O", 0.5959, 0.386, 0.8061], ["O", 0.4728, 0.2926, 0.9062], ["O", 0.6705, 0.0316, 0.805], ["O", 0.7941, 0.3268, 0.7075], ["O", 0.1286, 0.4603, 0.787], ["Zr", 0.0985, 0.169, 0.6802], ["O", 0.0823, 0.5593, 0.7104], ["O", 0.819, 0.1684, 0.6504], ["O", 0.019, 0.5033, 0.6502], ["O", 0.1724, 0.3329, 0.9615], ["O", 0.1427, 0.3445, 0.707], ["O", 0.3388, 0.1652, 0.9622], ["O", 0.3133, 0.8428, 0.6991], ["O", 0.6304, 0.9766, 0.7062], ["Zr", 0.307, 0.6457, 0.7963], ["O", 0.4835, 0.1064, 0.8451], ["Pr", 0.2136, 0.7566, 0.8632], ["O", 0.1494, 0.1439, 0.7954], ["Zr", 0.468, 0.8211, 0.6798], ["O", 0.6377, 0.8293, 0.6491], ["O", 0.4875, 0.4997, 0.648], ["O", 0.1542, 0.8251, 0.6473], ["Pr", 0.8927, 0.5684, 0.6861], ["Zr", 0.655, 0.9702, 0.7584], ["O", 0.7018, 0.1487, 0.9041], ["O", 0.4253, 0.3264, 0.7499], ["O", 0.7151, 0.6413, 0.8504], ["Pr", 0.4738, 0.5657, 0.862], ["O", 0.6626, 0.8246, 0.9593], ["O", 0.0165, 0.4989, 0.9637], ["O", 0.364, 0.6831, 0.84], ["O", 0.6764, 0.5715, 0.7072], ["O", 0.1634, 0.3411, 0.649], ["Pr", 0.7076, 0.63, 0.9283], ["O", 0.4067, 0.628, 0.7017], ["Zr", 0.674, 0.1657, 0.6809], ["O", 0.2226, 0.1241, 0.7082], ["O", 0.577, 0.7993, 0.8894], ["O", 0.0101, 0.009, 0.9626], ["O", 0.2177, 0.6811, 0.9104]]}, "definitions": "The barrier for holes is the channel's valence edge less the insulator's, and that for electrons is the insulator's conduction edge less the channel's. By our own rule, the glass's valence edge passes over one filled level for every 20 anions, which in oxides usually puts it 0.2 to 0.7 eV under the highest, and with nitrogen can put it further. Its conduction edge passes over up to as many empty levels that are spread over fewer than ten atoms.", "run_times": ["r²SCAN and HSE06 on the channel's crystal in our DFT code (8 atoms): 8 s on 16 vCPUs (Intel Xeon).", "melt, quench and vibrations of the glass with PET-MAD, 6 runs (99 atoms): 1,091 to 2,233 s each on 4 vCPUs (AMD EPYC, Intel Xeon).", "r²SCAN relaxation of the glass in our DFT code, 6 runs (99 atoms): 152 to 2,165 s each on 16 vCPUs (AMD EPYC, Intel Xeon).", "levels of the glass in our DFT code, once with HSE06 and twice with dielectric-dependent PBE0, 6 runs (99 atoms): 219 to 411 s each on 16 vCPUs (AMD EPYC, Intel Xeon).", "melt and quench of the insulator on the channel with PET-MAD, 10 runs (268 atoms): 625 to 1,461 s each on 16 vCPUs (AMD EPYC, Intel Xeon).", "r²SCAN relaxation of the stack in our DFT code, 10 runs (364 atoms): 320 to 1,356 s each on 16 vCPUs (AMD EPYC, Intel Xeon)."]}